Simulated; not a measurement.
{"formula": "Ba2ReF8", "space_group": "C2/m", "property": "relaxed structure and formation energy", "method": {"name": "r²SCAN", "program": "dft", "known_error": "On oxides and halides in our tests, it missed measured formation enthalpies by 0.07 eV per atom and volumes by 1% on average. Its competing phases and elements may have used any of our builds. Put on one zero, their energies agreed within 0.13 meV per atom in nine of ten, but about one magnetic run in fifty ended in another state."}, "notes": ["A learned potential took the relaxation's first steps, and DFT finished it. No distortion of lower symmetry was looked for, except any that an order of spins or orbitals brings, so the crystal may be unstable against one.", "The values with spin–orbit coupling rest on a further run, with no atom moved and the spins started along c. All the others leave it out.", "The hull is built from a list of measured and predicted phases of these elements, in the same method. Most of those were relaxed by a learned potential and then loosely by DFT, which in a few left the potential's cell as it was.", "In our tests the cohesive energies of 22 transition metals missed by 0.4 eV per atom on average, and a compound carries its elements' errors in proportion.", "A label such as F1 counts that element's sites, in the structure's order.", "The formation energy is relative to bcc Ba, hcp Re and F₂ molecules.", "Our list of phases has no other structure of this formula, so none was compared.", "Its gap is called direct or indirect in the zone of the magnetic cell, which is twice as large as the crystal's primitive cell and folds its bands.", "With spin–orbit coupling a gap in r²SCAN is usually too narrow, so it needn't be nearer the real one than the gap without.", "The magnetic orders were compared without spin–orbit coupling, which is strong on Re, and can change which is lowest.", "r²SCAN can choose the wrong magnetic order, or give one to a crystal that really has none."], "caution": "Some of these results are doubtful; see the notes after them.", "values": {"formation_energy_eV_per_atom": -3.368, "energy_above_hull_meV_per_atom": 43, "cohesive_energy_eV_per_atom": 5.06, "band_gap_eV": 2.54, "gap_is_direct": false, "least_direct_gap_eV": 2.55, "density_g_per_cm3": 5.07, "volume_Å3_per_atom": 18.24, "magnetic_order": "antiferromagnetic", "kind_of_order_is_decided_in_this_method": true, "net_moment_μB_per_formula_unit": 0.0, "formation_energy_with_spin_orbit_eV_per_atom": -3.363, "band_gap_with_spin_orbit_eV": 2.3, "dimensions_of_bonding": 3, "is_polar": false, "nearest_neighbours_Å": {"Re–F": 1.94, "Ba–F": 2.56}, "neighbours": {"Ba": "8 F at 2.56 to 2.84 Å [BaF₈ triangular dodecahedron]", "Re": "6 F (2 at 1.94 and 4 at 1.98 Å) [ReF₆ octahedron, angles 87 to 93°]", "F1": "1 Re at 1.94 Å and 1 Ba at 2.66 Å", "F2": "3 Ba (1 at 2.56, 1 at 2.58 and 1 at 2.59 Å)", "F3": "1 Re at 1.98 Å and 2 Ba at 2.73 and 2.84 Å"}, "shortest_distances_of_other_pairs_Å": {"Ba–Re": 3.93}, "lowest_mixture_of_other_formulas": [{"formula": "BaReF6", "space_group": "R-3", "share_of_atoms": 0.727, "formation_energy_eV_per_atom": -3.122, "structure_is_from": "our own calculations"}, {"formula": "BaF2", "space_group": "Fm-3m", "share_of_atoms": 0.273, "formation_energy_eV_per_atom": -4.183, "structure_is_from": "the Materials Project"}], "energy_above_that_mixture_meV_per_atom": 43}, "structure": {"cell": {"a": 10.742, "b": 8.02, "c": 4.936, "beta": 109.29}, "sites": [["Ba", "4i", 0.3359, 0, 0.6398], ["Re", "2a", 0, 0, 0], ["F", "4i", 0.1135, 0, 0.7647], ["F", "4i", 0.4116, 0, 0.1927], ["F", "8j", 0.1198, 0.1691, 0.2419]], "relaxed_in": "r²SCAN", "before_relaxation": {"source": "a calculated one from the Alexandria database", "space_group": "C2/m", "cell": {"a": 10.875, "b": 8.131, "c": 5.011, "beta": 109.25}, "sites": [["Ba", "4i", 0.3367, 0, 0.6418], ["Re", "2a", 0, 0, 0], ["F", "4i", 0.1151, 0, 0.7689], ["F", "4i", 0.4116, 0, 0.1939], ["F", "8j", 0.1192, 0.1688, 0.2435]]}}, "notes_on_the_results": {"notes": ["The lowest orders that were compared lie within 1 meV per magnetic atom of each other, so in this method the crystal would order only below about 10 K, if at all, unless other pairs of spins couple more strongly.", "Through its 8 F, Ba shares edges with 4 Ba and 1 Re, and corners with 2 Ba and 3 Re. Through its 6 F, Re shares edges with 2 Ba, and corners with 6 Ba.", "The relaxed crystal is itself among the listed phases, one from Alexandria.", "Without a U, the gap in r²SCAN of a compound with moments on an open d shell can be several times too narrow."]}, "run_times": {"relaxation_and_ground_state": ["The learned potential PET-MAD, first guess at the structure, which DFT may not use (11 atoms): 17 s on 4 vCPUs (AMD EPYC).", "r²SCAN single point, 6 runs (11 atoms): from 12 s (60 k-points, spin-polarised, light settings) to 24 s (64 k-points, spin-polarised, light settings) on 4 vCPUs (Intel Xeon), summing to 1.9 min.", "r²SCAN single point, 8 runs (spin-polarised): from 6 s (22 atoms, 32 k-points, light settings) to 26 s (22 atoms, 128 k-points) on 16 vCPUs, summing to 1.7 min.", "r²SCAN relaxation (11 atoms, 45 k-points, spin-polarised, 6 steps): 16 s on 16 vCPUs (Intel Xeon).", "r²SCAN single point with band energies, 3 runs (22 atoms, spin-polarised): from 11 s (16 k-points, bands at 11 k-points) to 65 s (128 k-points, bands at 72 k-points) on 16 vCPUs (Intel Xeon), summing to 2.2 min.", "r²SCAN+SOC single point with band energies, 2 runs (22 atoms, 16 k-points): 32 s (bands at 11 k-points) and 1.7 min (with a search for the band edges over many further k-points) on 16 vCPUs (Intel Xeon).", "Together these used 1.8 vCPU-hours."]}}